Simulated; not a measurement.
{"formula": "RbPaWO6", "space_group": "Imma", "property": "orbital make-up of the electronic states", "method": {"name": "r²SCAN, with Löwdin's projections of the states", "program": "our DFT code", "known_error": "In our tests on 61 crystals, our DFT code and VASP agreed within 0.05 eV on a centre and 1 point on a share nine times in ten, but another choice of orbitals often changes a share by 10 to 60% of itself, and typically moves a centre by 0.1 eV, or by 0.3 for an early metal's d and 0.7 for a metal's p."}, "notes": ["Our DFT code projects the states on free atoms' orbitals, made orthogonal by Löwdin's method, and our own script averages over energy, so counts and shares are approximate.", "A shell's centre is the mean energy of the middle 80% of its filled states, over all its element's atoms, and its marks are the means around their 10% and 90% points. Its count includes its share of the bonds, so a formally empty shell has one too.", "What a shell has below the lowest energy that is counted, as in the 2s bands of N, O and F, is left out, so its count can be short.", "Energies are from the valence-band top, and states are counted down to −12 eV, or −17 for Rb 4p. A shell may have gaps between its marks, so its centre is a mean and needn't be a level. Weight in a distant band can pull a mark far out, and the centre too.", "In reality the 5f states of Pa are much changed by spin–orbit coupling and by correlation, which are left out, so their figures are only a rough guide.", "The shares of the highest filled and the lowest empty state are means over any states that are degenerate with them. Those within 0.3 eV can differ, since a flatter band nearby can outweigh that state.", "The rest of the states lies in shells that aren't named, such as most elements' outer s, or in no orbital, as between the atoms. Most metals' empty p shells aren't projected on, so their neighbours' counts and shares take in part of that weight.", "The d shell of Pa is wide enough to take in part of the neighbours' states, so its weight in the filled states can be too high.", "These states are calculated without spin–orbit coupling, which would split Rb 4p and W 5d.", "The remaining notes are on the crystal's structure and ground state.", "Few compounds of Pa have been made, so a missing competing phase is likelier than usual.", "Where empty 5f levels set the gap, that in r²SCAN can be far narrower than a hybrid functional's, and we haven't tested it against measurement.", "With spin–orbit coupling a gap in r²SCAN is usually too narrow, so it needn't be nearer the real one than the gap without."], "values": {"filled_shells": {"Rb 4p": {"electrons_per_atom": 6.0, "centre_eV": -9.62, "lower_mark_eV": -9.7, "upper_mark_eV": -9.6}, "Pa 6d": {"electrons_per_atom": 1.6, "centre_eV": -3.02, "lower_mark_eV": -4.9, "upper_mark_eV": -1.4}, "Pa 5f": {"electrons_per_atom": 1.5, "centre_eV": -1.78, "lower_mark_eV": -3.6, "upper_mark_eV": -0.6}, "W 5d": {"electrons_per_atom": 3.0, "centre_eV": -4.35, "lower_mark_eV": -5.7, "upper_mark_eV": -2.7}, "O 2p": {"electrons_per_atom": 4.7, "centre_eV": -2.24, "lower_mark_eV": -4.7, "upper_mark_eV": -0.6}}, "shares_within_0.3_eV_of_the_valence_band_top_percent": {"O 2p": 90, "Pa 5f": 4, "the rest": 5}, "shares_within_0.3_eV_of_the_conduction_band_bottom_percent": {"W 5d": 60, "Pa 5f": 24, "O 2p": 14, "Pa 6d": 1, "the rest": 2}, "shares_of_the_highest_filled_state_percent": {"O 2p": 87, "Pa 5f": 6, "the rest": 7}, "shares_of_the_lowest_empty_state_percent": {"W 5d": 60, "Pa 5f": 27, "O 2p": 11, "the rest": 2}}, "structure": {"cell": {"a": 7.458, "b": 7.901, "c": 10.772}, "sites": [["Rb", "4e", 0, 0.25, 0.5952], ["Pa", "4a", 0, 0, 0], ["W", "4c", 0.25, 0.25, 0.25], ["O", "4e", 0, 0.25, 0.2905], ["O", "4e", 0, 0.25, 0.9228], ["O", "16j", 0.2115, 0.079, 0.128]], "relaxed_in": "r²SCAN", "starting_structure": "a calculated one from the Alexandria database"}, "ground_state": {"method": "r²SCAN", "program": "our DFT code", "energy_above_hull_meV_per_atom": 60, "magnetic_order": "none"}, "notes_on_the_results": {"notes": ["The highest energy at which Rb 4p holds most of the states is −9.54 eV, and the next band begins 2.55 eV above that."]}, "run_times": {"this_property": ["Our DFT code, r²SCAN single point with density of states (18 atoms, 5×5×5 k-mesh, 10×10×10 k-mesh for the density of states): 39 s on 16 vCPUs (AMD EPYC)."]}}